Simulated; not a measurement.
{"material": "amorphous Sb₉As₇Se₈₄", "family": "infrared chalcogenide glasses", "design": {"base": "Se", "second": "Sb", "second_percent": 9, "third": "As", "third_percent": 7, "fourth": null, "fourth_percent": 0}, "nominal_atomic_percent": {"As": 7.0, "Sb": 9.0, "Se": 84.0}, "method": "One cell of this glass. A learned potential (a NEP) made a melt of about 100 atoms at 1400 K. The DFT code then cooled it on r²SCAN+rVV10's own forces, from 1200 to 300 K at 14 K/ps under 0.3 GPa, at Γ, with large-core PAW datasets, a cutoff of 300 eV, a smearing of 0.15 eV, steps of 10 fs and a loose convergence of the electrons. It then relaxed the atoms and the volume at 0 K, with its usual datasets. One cell's values scatter about the glass's. The load was chosen to bring six trial glasses near their measured densities when a learned potential cooled them. So fast a quench leaves more disorder than a real glass has, and the composition may really crystallise or unmix. The DFT code calculated the cells in r²SCAN+rVV10 at Γ, without spin. A cell counts as relaxed if no force is over 0.15 eV/Å. A learned potential proposes how the ions follow a strain or a field, and directions in which it slides are pinned. That can leave one cell's modulus a fifth too high. The moduli are Voigt's averages, an upper bound. Neighbours are counted within 0.4 Å of the sum of their covalent radii but not across four-membered rings, and their means are over the atoms. The mean bond length averages each kind of bond's median. The formation energy is from the elements' crystals, in the same build and at the same cutoff but on their own k-meshes, with no correction. The electrons' responses are plain r²SCAN's. ε∞ and the Born charges are by perturbation theory, on a shifted 2×2×2 mesh. The spectrum is the DFT code's, of independent electrons on a 2×2×2 mesh, with the empty bands raised by HSE06's shift. Tauc's line is fitted where α is 100,000 to 400,000 per cm. The index is at 1550 nm, from that spectrum alone. The index leaves out the defects' absorption, below the Tauc gap or under 0.25 eV in r²SCAN. From that cut up to the foot of the range of Tauc's fit, or to 0.2 eV above the cut if that is higher, ε₂ is capped by a curve of Tauc's form, (1 − cut/E)², which is scaled to meet the spectrum there, so that ε₂ falls to zero with no step. That shape is a choice. The cut, and the share of ε₂ that the cap keeps, are the whole glass's. A nearly gapless cell's index can be a fifth from the others'. In plain r²SCAN this cell's gap is 1.29 eV at Γ, but 1.23 eV on the spectrum's mesh, so a gap at Γ overstates its band gap.", "check_against_measurements": "None of these values has been checked against measurements.", "atoms_in_the_cell": {"As": 7, "Sb": 9, "Se": 84}, "density_g_per_cm3": 4.421, "youngs_modulus_gpa": null, "mean_coordination": 2.16, "mean_bond_length_angstrom": 2.434, "formation_energy_ev_per_atom": 0.005, "static_dielectric_constant": 9.847, "refractive_index": 2.708, "tauc_gap_ev": 1.594, "bulk_modulus_gpa": null, "shear_modulus_gpa": null, "electronic_dielectric_constant": 7.576, "hse06_gap_between_levels_at_gamma_ev": 1.829, "failures": [], "structure_relaxed_by_dft": {"cubic_cell_side_angstrom": 14.581, "positions_angstrom": {"As": [[11.821, 2.949, 12.785], [8.086, 13.506, 13.527], [1.886, 10.921, 5.271], [3.672, 13.846, 6.229], [4.568, 3.694, 8.627], [7.63, 4.475, 10.394], [13.393, 4.551, 0.768]], "Sb": [[9.228, 10.684, 0.592], [2.304, 4.041, 5.003], [14.363, 8.866, 12.549], [5.7, 1.934, 3.259], [0.608, 14.107, 12.671], [0.584, 7.582, 2.633], [2.636, 5.828, 11.524], [14.241, 5.877, 8.204], [8.656, 4.081, 0.214]], "Se": [[4.154, 2.26, 5.352], [2.313, 8.46, 7.556], [12.543, 12.387, 8.093], [6.412, 2.766, 0.124], [5.168, 13.449, 1.009], [5.48, 3.525, 10.892], [3.416, 11.542, 7.026], [7.363, 4.121, 5.717], [14.001, 9.908, 2.3], [4.177, 13.296, 13.491], [2.495, 2.282, 14.068], [0.396, 1.299, 14.562], [13.767, 3.928, 6.513], [12.177, 14.339, 2.896], [10.452, 2.249, 5.567], [4.905, 6.314, 5.878], [0.479, 4.397, 11.756], [5.339, 7.926, 11.611], [11.987, 11.493, 11.887], [13.225, 1.094, 4.433], [6.433, 12.776, 4.288], [2.658, 2.186, 8.556], [7.994, 6.097, 13.236], [9.698, 8.628, 11.85], [1.348, 3.155, 2.775], [2.931, 11.881, 3.31], [4.991, 0.551, 12.188], [11.952, 7.141, 8.002], [8.753, 2.863, 8.942], [2.961, 5.468, 8.94], [7.356, 11.169, 13.497], [3.856, 5.766, 3.826], [4.561, 8.85, 13.69], [11.228, 1.393, 1.28], [6.284, 10.913, 9.726], [11.263, 14.412, 7.909], [7.305, 2.303, 7.172], [12.985, 14.456, 11.238], [10.29, 12.991, 14.356], [11.843, 5.215, 13.602], [2.092, 2.661, 11.792], [7.336, 10.254, 7.755], [4.432, 9.52, 10.138], [9.354, 13.123, 7.524], [3.36, 14.52, 8.534], [12.86, 6.568, 1.954], [7.363, 7.589, 0.401], [9.081, 8.796, 8.397], [7.623, 7.069, 3.86], [11.45, 6.755, 5.736], [6.346, 14.18, 10.521], [11.079, 8.859, 4.768], [0.951, 1.09, 3.916], [13.078, 10.053, 4.481], [9.772, 12.144, 5.426], [1.458, 8.042, 10.749], [8.604, 14.099, 11.227], [13.812, 10.558, 10.677], [11.827, 3.244, 10.382], [3.861, 7.019, 0.373], [7.044, 9.335, 4.291], [1.261, 10.569, 13.959], [0.425, 12.868, 5.33], [11.462, 3.583, 7.197], [9.421, 2.568, 12.836], [6.621, 6.124, 8.906], [6.082, 13.86, 6.393], [14.249, 12.268, 14.264], [8.38, 6.736, 7.483], [9.21, 3.658, 4.197], [0.724, 7.27, 6.265], [1.481, 6.827, 0.28], [4.232, 8.536, 6.187], [10.749, 8.927, 13.887], [11.788, 3.419, 2.245], [9.086, 7.338, 2.057], [8.631, 13.504, 3.901], [13.592, 1.722, 9.914], [3.621, 9.84, 2.352], [5.983, 10.002, 2.305], [3.839, 0.521, 2.088], [10.069, 10.822, 10.826], [0.113, 13.058, 7.683], [5.437, 4.118, 1.88]]}}, "notes_on_the_results": {"why_null": "Values of youngs_modulus_gpa, bulk_modulus_gpa and shear_modulus_gpa that aren't known to be sound are left out."}, "run_times": ["melt and quench on a learned NEP in LAMMPS, and an anneal on PET-MAD-S 1.6, of which only 4 hot melts are used here, 6 runs (100 atoms): 1,115 to 1,170 s each on 4 vCPUs (AMD EPYC).", "r²SCAN+rVV10 dynamics in the DFT code, for one of a quench's four stages, 16 runs (100 atoms): 180 to 342 s each on one H100.", "r²SCAN+rVV10 relaxation, 4 runs (100 atoms): 240 to 518 s each on 8 vCPUs (AMD EPYC, Intel Xeon).", "r²SCAN optical spectrum and HSE06 levels in the DFT code, 4 runs (100 atoms): 121 to 547 s each on 16 vCPUs (AMD EPYC, Intel Xeon).", "r²SCAN+rVV10 elastic constants in the DFT code, with the ions' moves proposed by the learned potential PET-MAD-S 1.6, 4 runs (100 atoms): 200 to 299 s each on 16 vCPUs (AMD EPYC).", "r²SCAN response to a field in the DFT code, 4 runs (100 atoms): 21 to 24 s each on one H100.", "r²SCAN+rVV10 force constants in the DFT code, along moves proposed by the learned potential PET-MAD-S 1.6, 4 runs (100 atoms): 156 to 512 s each on 16 vCPUs (AMD EPYC, Intel Xeon)."]}